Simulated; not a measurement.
{"formula": "Ca2PtCu3Sn4", "space_group": "P-4m2", "property": "Mössbauer parameters", "of": {"nucleus": "119Sn"}, "method": {"name": "r²SCAN", "program": "dft", "known_error": "In our tests its isomer shifts missed 27 measured ones by 0.12 mm/s on average, and its splittings were typically a quarter off, and too large for tin(II)."}, "notes": ["The parameters are for atoms at rest. Velocities are for the γ ray of 23.87 keV. The splitting has the sign of eQVzz, for the excited level's tabulated quadrupole moment Q of −132 mb (Stone, IAEA, INDC(NDS)-0833, 2021). A site's number counts its element's sites in the structure's order.", "The isomer shift is against CaSnO₃ or SnO₂, from the density at the nucleus by a straight line that is fitted to the measured shifts of 27 sites. How well it ranks similar crystals hasn't been tested.", "Spin–orbit coupling is left out, which can move the gradients at and beside Pt and Sn. In our tests it moved some heavy elements' by next to nothing, and Bi's in Bi₂Se₃ by over half."], "structure": {"cell": {"a": 4.482, "c": 10.668}, "sites": [["Ca", "2g", 0, 0.5, 0.2384], ["Pt", "1a", 0, 0, 0], ["Cu", "1b", 0.5, 0.5, 0], ["Cu", "2g", 0, 0.5, 0.6336], ["Sn", "1c", 0.5, 0.5, 0.5], ["Sn", "1d", 0, 0, 0.5], ["Sn", "2g", 0, 0.5, 0.8701]], "relaxed_in": "r²SCAN", "starting_structure": "a calculated one from the Alexandria database"}, "values": {"sites": {"Sn1": {"isomer_shift_mm_per_s": 2.01, "quadrupole_splitting_mm_per_s": 1.1, "Vzz_1e21_V_per_m2": -13.3, "asymmetry": 0, "Vzz_axis": "along c"}, "Sn2": {"isomer_shift_mm_per_s": 2.01, "quadrupole_splitting_mm_per_s": 1.09, "Vzz_1e21_V_per_m2": -13.2, "asymmetry": 0, "Vzz_axis": "along c"}, "Sn3": {"isomer_shift_mm_per_s": 1.71, "quadrupole_splitting_mm_per_s": -0.21, "Vzz_1e21_V_per_m2": 2.3, "asymmetry": 0.74, "Vzz_axis": "at right angles to c"}}, "mean_isomer_shift_mm_per_s": 1.86}, "ground_state": {"method": "r²SCAN", "program": "dft", "energy_above_hull_meV_per_atom": 62, "magnetic_order": "none"}, "notes_on_the_results": {"notes": ["By Löwdin's projections, Sn1's valence shell holds 1.51 s and 3.02 p electrons, of which the p orbital along the axis of Vzz holds 1.20 electrons, and the two across it 0.91 each on average; Sn2's valence shell holds 1.52 s and 3.03 p electrons, of which the p orbital along the axis of Vzz holds 1.20 electrons, and the two across it 0.91 each on average; Sn3's valence shell holds 1.47 s and 3.21 p electrons, of which the p orbital along the axis of Vzz holds 1.11 electrons, and the two across it 1.05 each on average. These counts move charge from anions to cations, so they compare only between sites with like neighbours, and to about 0.03 electron. In our tests such counts followed large changes of a gradient, but not always those of about 10%. In a few test crystals an s electron was worth about +3.6 mm/s of shift, and a p electron −0.4."]}, "run_times": {"this_property": ["r²SCAN single point with electric field gradients (10 atoms, 1,960 k-points): 36 s on 16 vCPUs (AMD EPYC).", "r²SCAN single point with electric field gradients (10 atoms, 864 k-points): 66 s on 4 vCPUs (AMD EPYC).", "r²SCAN single point (10 atoms, 384 k-points): 50 s on 4 vCPUs (AMD EPYC).", "Together these used 17 vCPU-minutes."]}}